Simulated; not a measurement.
{"formula": "CsSrUCl6", "space_group": "P-31c", "property": "magnetic ordering temperature, exchange couplings and magnons", "method": {"name": "r²SCAN+U (U = 1 eV on uranium) fit to collinear orders' energies, with a classical Monte Carlo", "program": "The DFT code and UppASD 6.0.2", "known_error": "Our tests had too few crystals with such spins to give its error."}, "notes": ["These values belong to the calculated collinear order, which may well not be the real one, and another order would have others.", "The couplings are from the energies of collinear orders, with the relaxed crystal held. 9 runs were made, in cells of up to 36 atoms. The k-meshes have 9 to 18 points.", "The Curie–Weiss temperature is much rougher than an ordering temperature, and can have the wrong sign where couplings compete.", "With the same couplings, quantum spins S would have mean-field and Curie–Weiss temperatures (S + 1)/S times as large as these classical ones.", "With a U the couplings and magnons may still be too strong. Classical spins order too low, which can hide that in the temperature.", "The remaining notes are on the crystal's structure and ground state.", "The ground state's moments on uranium are the spins alone, without the orbital moments that spin–orbit coupling brings. The real moments on uranium, and their order, may be quite different, or they may vanish.", "In our tests on UO₂, CeO₂ and CeF₃, the gap in r²SCAN+U was about 1 to 3 eV too narrow (against the measured gaps in Chen and Kaltsoyannis, J. Phys. Chem. C 126, 11426, 2022; Lukens et al., Chemical Science, 2023; and Itoh et al., Journal of Luminescence, 2009).", "With spin–orbit coupling a gap in r²SCAN+U is usually too narrow, so it needn't be nearer the real one than the gap without.", "r²SCAN+U can choose the wrong magnetic order, or give one to a crystal that really has none."], "caution": "Some of these results are doubtful; see the notes after them.", "structure": {"cell": {"a": 7.535, "c": 14.601}, "sites": [["Cs", "2b", 0, 0, 0], ["Sr", "2c", "1/3", "2/3", 0.25], ["U", "2d", "2/3", "1/3", 0.25], ["Cl", "12i", 0.0117, 0.3829, 0.6425]], "relaxed_in": "r²SCAN+U (U = 1 eV on uranium)", "starting_structure": "a calculated one from the Alexandria database"}, "values": {"curie_temperature_K": null}, "ground_state": {"method": "r²SCAN+U", "program": "dft", "energy_above_hull_meV_per_atom": 40, "magnetic_order": "ferromagnetic", "kind_of_order_is_decided_in_this_method": false}, "notes_on_the_results": {"notes": ["Because of the f moments of U, none of the figures below is given as a value.", "They are fitted to E = −Σ J e·e over pairs of unit vectors, so a positive J favours parallel spins. There are 2 couplings, out to 8.5 Å, which take in those of longer bonds. The fit misses the energies by 0.00 meV per spin, where those energies span 0.04 meV per spin. The spins are U 3.0 μB, by the orders' net moments. Spin–orbit coupling is left out, and the functional describes the f moments of U badly, so what follows may be far from the truth.", "The chief couplings in meV, each with the first atom's number of such neighbours: U–U +0.01 (6 at 7.53 Å), 0.00 (6 at 8.50 Å).", "All of one atom's couplings add up to: U +0.06 meV.", "In the model this order is stable against every small turn, so no spiral, canting or other order lies lower.", "In a classical Monte Carlo (UppASD) it orders at 0.16 K, against 0.25 K in mean field. The Curie–Weiss temperature is +0.25 K for these classical spins.", "Magnons, by UppASD's linear spin-wave theory without anisotropy: their band is 0.06 meV wide, and the stiffness D of ħω = Dq² is 0.28 meV Å², the geometric mean of three principal values that run from 0.06 to 0.58. That is an exchange stiffness A of 0.00 pJ/m.", "The remaining notes are on the crystal's structure and ground state.", "The magnetic order is undecided, since the lowest states are too close to rank with confidence. The spins lie 7.5 Å or more apart and hardly couple, so they would be paramagnetic at all but the lowest temperatures."]}, "run_times": {"this_property": ["r²SCAN+U single point, 2 runs (18 atoms, 18 k-points, spin-polarised): 45 to 92 s each on 4 vCPUs (Intel Xeon).", "r²SCAN+U single point, 7 runs (36 atoms, spin-polarised): from 40 s (9 k-points) to 95 s (12 k-points) on 16 vCPUs (Intel Xeon), summing to 6.6 min.", "UppASD, classical Heisenberg Monte Carlo temperature scan with the model's ground state and spin waves (2 spins and 12 couplings per cell, supercells of some thousands of spins): 34 s on 16 vCPUs (AMD EPYC).", "Together these used 2.1 vCPU-hours."]}}